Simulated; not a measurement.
{"formula": "Cu2ZnGeTe3S", "space_group": "Cm", "property": "doping limits", "method": {"name": "r²SCAN+rVV10 supercells of the charged native defects, at one k-point, corrected for their size, and set against HSE06's band edges", "program": "VASP 6.6.1, with our DFT code for the band edges and the permittivity, and pydefect 0.10.1 for the correction", "known_error": "Where two crystals' limits differed by 0.75 eV or more, the one with the lower value had reached the higher measured carrier density in 26 of 26 p-type pairs, mostly against three oxides, and 36 of 47 n-type ones, and in wide gaps the limits can be too hopeful by 0.7 eV or more."}, "notes": ["A limit is the Fermi level at which the first of these native defects costs nothing, and says nothing of whether a dopant dissolves or is shallow.", "The remaining notes are on the crystal's structure and ground state.", "r²SCAN+rVV10 puts Cu's and Ag's filled d levels too high, so such a compound's gap is typically 0.6 to 1.1 eV too narrow, and can close."], "values": {"host_band_gap_eV": 0.49, "p_type_limit_above_valence_band_eV": -0.28, "n_type_limit_below_conduction_band_eV": 0.19, "growth_for_these_limits": "the best for each doping"}, "structure": {"cell": {"a": 8.185, "b": 8.263, "c": 7.051, "beta": 124.96}, "sites": [["Cu", "4b", 0, 0.2235, 0], ["Zn", "2a", 0.4655, 0, 0.4591], ["Ge", "2a", 0.0059, 0, 0.4673], ["Te", "2a", 0.613, 0, 0.2034], ["Te", "4b", 0.1221, 0.2503, 0.7407], ["S", "2a", 0.112, 0, 0.2246]], "relaxed_in": "r²SCAN+rVV10", "starting_structure": "a calculated one from the Open Quantum Materials Database"}, "ground_state": {"method": "r²SCAN+rVV10", "program": "our DFT code", "energy_above_hull_meV_per_atom": 61, "magnetic_order": "none"}, "notes_on_the_results": {"notes": ["The limits are from vacancies of Cu, Zn, Ge, Te and S; interstitial Cu, Zn, Ge, Te and S; the antisites S on Cu, S on Zn, S on Ge, Te on Cu, Te on Zn, Te on Ge, Cu on S, Cu on Te, Zn on S, Zn on Te, Zn on Cu, Ge on Cu, Ge on Zn, Cu on Zn, Cu on Ge, Zn on Ge, Ge on S and Ge on Te. Net charges are in brackets, with any spin. With its electrons paired, each is taken at its usual charges, or, if it has none, at growing charges of both signs, up to one that is too great for it, and beyond 4 only as far as its ions' full charges lead. Unpaired electrons are tried where one of those states has a level for them. A listed state needn't be the defect's stable one anywhere in the gap, and at a high charge may include carriers that the host traps beside it. The supercell has 48 atoms, and its images lie 10.9 Å apart. There, at one mean-value k-point, away from Γ, VASP relaxed 111 defect structures with PBEsol, and then, with r²SCAN+rVV10, each defect's best at each charge that it held. A relaxation stops, often at its first step in the second functional, once it is predicted to gain under 4 meV more in the first or 8 meV in the second, and that gain is counted. One that runs out of steps may have up to 50 meV left. The size correction (after Kumagai and Oba) uses a static permittivity of 10.8 to 11.8 by axis, from our DFT code's perturbation theory with r²SCAN. That functional gives this crystal next to no gap, so the permittivity is a rough one, from a coarse k-mesh that avoids the points of high symmetry, and with the response to a field in HSE06.", "Aligned by the mean electrostatic potential, HSE06's valence-band top lies 0.41 eV below r²SCAN+rVV10's, and its conduction-band bottom 0.11 eV above r²SCAN+rVV10's, whose bands overlap by 0.03 eV with the supercell's settings. Since its bands meet or nearly do, r²SCAN+rVV10's edges needn't be the same states as HSE06's, so whatever rests on them is rough. Spin–orbit coupling is left out, and may narrow that gap by up to a few tenths of an eV. The chemical potentials are bounded by the crystal's competing phases, calculated in our DFT code with r²SCAN+rVV10 at 0 K. Any lower form of its own formula is ignored. These energies put the crystal 61 meV per atom above its competing phases of other formulas, so it is taken as level with them, which narrows the chemical potentials' range or fixes them. No growth is in equilibrium with so unstable a crystal. Its own atoms' chemical potentials are on average 0.06 eV higher than those that are used, and one element's may be many times that, which could shift a limit either way.", "p-type limit: −0.28 eV, counted from the valence-band top into the gap, and so inside the band. Only with the Fermi level there would Zn on Cu (+) and Ge on Zn (2+) cost nothing. By HSE06's edges that is too near the edge to tell whether p-type doping is hindered. This is with chemical potentials, counted from the elements at 0 K, of −0.13 eV for Cu, −1.09 eV for Zn, 0.00 eV for Ge, −0.14 eV for Te and −0.86 eV for S, in equilibrium with elemental Ge, solid GeTe from Alexandria, solid ZnS from the Materials Project and solid Cu₃GeTe₄ (structure by analogy). The limit depends on how stable solid GeTe and solid Cu₃GeTe₄ really are, for which only a predicted structure was used.", "In that growth, with the Fermi level at the valence-band top, the formation energies, in the order in which the donors would pin it, are 0.28 eV for Zn on Cu (+), 0.57 eV for Ge on Zn (2+), 0.54 eV for Ge on Zn (+, spin 1/2), 1.32 eV for Ge on Cu (2+, spin 1/2), 0.75 eV for interstitial Cu (+), 1.60 eV for interstitial Ge (2+), 2.42 eV for Ge on Cu (3+), 1.65 eV for interstitial Zn (2+), 1.16 eV for Ge on Cu (+), 2.34 eV for Te on Zn (2+), 3.54 eV for Te on Cu (3+), 2.73 eV for Te on Cu (2+, spin 1/2), 1.77 eV for interstitial Ge (+, spin 1/2), 1.79 eV for interstitial Zn (+, spin 1/2), 1.85 eV for Te on Zn (+, spin 1/2), 1.89 eV for Cu on S (+), 2.74 eV for Te on Cu (+), 2.98 eV for Cu on Te (+) and 3.59 eV for S on Cu (+). Where a defect costs more at a greater charge, by these energies it never takes that charge with the Fermi level in the gap. Zn on Cu (+) has 1 S at 2.34 Å and 3 Te at 2.62 to 2.65 Å, where Cu had 1 S at 2.26 Å and 3 Te at 2.54 to 2.57 Å.", "n-type limit: 0.19 eV, counted from the conduction-band bottom into the gap. With the Fermi level there, Cu on Zn (−) costs nothing. This gap is too narrow, beside the method's error, to tell whether n-type doping is hindered. This is with chemical potentials, counted from the elements at 0 K, of −0.27 eV for Cu, −1.07 eV for Zn, −0.14 eV for Ge, 0.00 eV for Te and −0.88 eV for S, in equilibrium with elemental Te, solid GeTe from Alexandria, solid ZnS from the Materials Project, solid Cu₃GeTe₄ (structure by analogy) and solid ZnTe from the Materials Project. The limit depends on how stable solid GeTe and solid Cu₃GeTe₄ really are, for which only a predicted structure was used.", "In that growth, with the Fermi level at the conduction-band bottom, the formation energies, in the order in which the acceptors would pin it, are −0.19 eV for Cu on Zn (−), −0.16 eV for the Cu vacancy (−), 0.21 eV for the Zn vacancy (2−), 0.38 eV for Zn on Ge (2−), 0.74 eV for Cu on Ge (2−, spin 1/2), 1.33 eV for Cu on Ge (3−), 2.08 eV for the Ge vacancy (3−, spin 1/2), 0.91 eV for Cu on Ge (−, spin 1), 1.92 eV for Ge on Te (2−), 1.92 eV for Ge on S (2−), 3.07 eV for Cu on Te (3−), 4.34 eV for Zn on Te (4−), 3.37 eV for Cu on S (3−), 2.29 eV for the S vacancy (2−), 4.69 eV for Zn on S (4−), 2.44 eV for the Te vacancy (2−), 1.48 eV for Ge on S (−, spin 1/2), 3.16 eV for Zn on Te (2−), 3.25 eV for Zn on S (2−), 3.29 eV for Cu on S (2−, spin 1/2), 3.55 eV for interstitial Te (2−), 3.55 eV for interstitial S (2−), 2.60 eV for Cu on Te (−), 2.65 eV for Cu on S (−) and 3.02 eV for interstitial Te (−, spin 1/2). Where a defect costs more at a greater charge, by these energies it never takes that charge with the Fermi level in the gap. Cu on Zn (−) has 1 S at 2.27 Å and 3 Te at 2.56 to 2.61 Å, where Zn had 1 S at 2.37 Å and 3 Te at 2.63 to 2.68 Å.", "The S vacancy (2+), the S vacancy (+), the Te vacancy (2+), the Te vacancy (+), interstitial Ge (4+), interstitial Ge (3+), S on Cu (3+), S on Cu (2+), S on Zn (4+), S on Zn (2+), S on Zn (3+), S on Zn (+), S on Ge (2+), S on Ge (+), Te on Zn (4+), Te on Zn (3+), Te on Ge (2+), Te on Ge (+), Cu on S (3+), Cu on S (2+), Cu on Te (3+), Cu on Te (2+), Zn on S (2+), Zn on S (+), Zn on Te (2+), Zn on Te (+) and the Ge vacancy (2−) are left out, since each doesn't hold that charge here, and takes electrons from the valence band or from distant atoms. The Ge vacancy (4−) is left out, since it doesn't hold that charge here, and gives electrons to the conduction band or to distant atoms. Whether a defect holds a charge was tested only in PBEsol or r²SCAN, so a state that is left out might be held with the Fermi level between r²SCAN's band edge and HSE06's. The p-type limit lies beyond r²SCAN's own band edge, so such a state could pin the Fermi level sooner. A hole or an electron in a wide orbital that is made of a band's own states is taken to move with that band's edge from r²SCAN to HSE06. The formation energies above include that change, which is 0.82 eV for S on Cu (+), 0.82 eV for Te on Cu (3+), 0.82 eV for Te on Cu (+), 0.41 eV for Te on Cu (2+, spin 1/2), 0.82 eV for Te on Zn (2+), 0.41 eV for Te on Zn (+, spin 1/2), 0.82 eV for Cu on Te (+), 0.82 eV for Ge on Cu (3+), 0.41 eV for Cu on S (2−, spin 1/2) and 0.41 eV for Cu on Ge (−, spin 1)."]}, "run_times": {"this_property": ["Our DFT code, r²SCAN single point, 2 runs (8 atoms): 25 s (60 k-points) and 35 s (200 k-points) on 4 vCPUs (Intel Xeon).", "Our DFT code, r²SCAN single point with band energies, 4 runs (8 atoms): from 14 s (100 k-points, bands at 4 k-points) to 1.8 min (128 k-points, bands at 1,053 k-points) on 4 vCPUs (Intel Xeon), summing to 3.5 min.", "Our DFT code, HSE06 single point with band energies, 2 runs (8 atoms, 75 k-points): 76 s (bands at 5 k-points) and 1.9 min (bands at 3 k-points) on 16 vCPUs (AMD EPYC).", "Our DFT code, HSE06 single point (8 atoms, 75 k-points): 72 s on 16 vCPUs (AMD EPYC).", "Our DFT code, r²SCAN DFPT permittivity and Born charges with their ground state, stopped by an error (8 atoms, 45 k-points): 2.6 min on 16 vCPUs (AMD EPYC).", "Our DFT code, HSE06 DFPT permittivity and Born charges with their ground state (8 atoms, 45 k-points): 14 min on 16 vCPUs (AMD EPYC).", "Our DFT code, r²SCAN DFPT Γ-point phonons with their ground state (8 atoms, 45 k-points): 30 min on 4 vCPUs (AMD EPYC 9R45).", "pydefect, finite-size charge corrections, 156 runs: 2 to 3 s each on 4 vCPUs (AMD EPYC), summing to 6.5 min.", "Its runs, timed or not, include those on the perfect crystal, and any on an element, but not those behind its hull of competing phases."]}}